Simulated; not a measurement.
{"formula": "ZnNiGe2O6", "space_group": "P2_1/c", "property": "altermagnetism and spin splitting", "method": {"name": "r²SCAN+U (U = 2.4 eV on Ni)", "program": "dft", "known_error": "Its classing of a given order agreed with a second analysis for all 137 antiferromagnets in our tests, so it is as sure as the calculated order and structure."}, "notes": ["The remaining notes are on the crystal's structure and ground state.", "In our tests on oxides of divalent Mn or Ni, the gap in r²SCAN with a U was mostly too narrow, by up to 1.8 eV.", "r²SCAN+U can choose the wrong magnetic order, or give one to a crystal that really has none."], "values": {"is_altermagnet": false, "largest_spin_moment_within_a_sphere_μB": 1.72, "best_other_order_less_best_altermagnet_meV_per_magnetic_atom": -2.4}, "structure": {"cell": {"a": 9.62, "b": 9.019, "c": 5.367, "beta": 102.84}, "sites": [["Zn", "4e", 0.2437, -0.0026, 0.4546], ["Ni", "4e", 0.247, 0.1583, 0.9626], ["Ge", "4e", 0.0579, 0.6618, 0.3262], ["Ge", "4e", 0.4552, 0.6568, 0.7464], ["O", "4e", 0.1128, 0.6817, 0.6656], ["O", "4e", 0.129, 0.1653, 0.243], ["O", "4e", 0.1394, 0.5083, 0.2323], ["O", "4e", 0.3594, 0.1645, 0.6825], ["O", "4e", 0.3749, 0.015, 0.2045], ["O", "4e", 0.3818, 0.7138, 1.0074]], "relaxed_in": "r²SCAN+U (U = 2.4 eV on Ni)", "starting_structure": "a calculated one from the Materials Project"}, "ground_state": {"method": "r²SCAN+U", "program": "dft", "energy_above_hull_meV_per_atom": 53, "magnetic_order": "antiferromagnetic"}, "notes_on_the_results": {"notes": ["In the calculated order, spins are parallel out to 5.37 Å, and opposed in all of the Ni–Ni pairs at 5.58 Å and in all at 5.63 Å. The real crystal's pattern can be another.", "It isn't an altermagnet, since an inversion takes one spin's atoms to the other's, which makes the two spins' bands the same at every k-point. Of the orders that were searched, the best altermagnet lies 2.4 meV per Ni higher. That compares the best order of each sort on the structure and k-points of the search's rougher runs, and so leaves out what each gains by relaxing.", "The remaining notes are on the crystal's structure and ground state.", "Another structure of this formula, one from the Materials Project in space group C2/c, lies 6 meV per atom below the crystal."]}}